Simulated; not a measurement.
{"material": "amorphous Al₇₈Zr₂₂ oxide", "family": "amorphous high-κ oxides", "design": {"base": "Al", "second": "Zr", "second_percent": 22, "third": null, "third_percent": 0, "fourth": null, "fourth_percent": 0, "nitrogen": 0}, "nominal_atomic_percent": {"Al": 29.89, "O": 61.69, "Zr": 8.43}, "method": "One cell of this glass, which learned potentials quenched from the melt and DFT then relaxed. One cell's values scatter about the glass's. Springs kept the hot anions from pairing. So fast a quench leaves more disorder than a real glass has, and the composition may really crystallise or unmix. VASP then calculated the cells in r²SCAN+rVV10 at one k-point, without spin. A cell counts as relaxed if no force is over 0.15 eV/Å. A learned potential proposes how the ions follow a strain or a field, and directions in which it slides are pinned. That can leave one cell's modulus a fifth too high. The moduli are Voigt's averages, an upper bound. Neighbours are counted within 1.32 times the cation's usual distance to its three nearest anions, and their means are over the cations. The mean bond length averages each kind of bond's median. The formation energy is from the elements' crystals and molecules, whose runs had their own cutoff and k-meshes, with no correction. The electrons' responses are plain r²SCAN's. The spectrum is of independent electrons on a finer mesh, with the empty bands raised by HSE06's shift. Tauc's line is fitted where α is 30,000 to 200,000 per cm, and no gap is given where it ends well below the cells' lowest transitions. The index is at 633 nm, from ε∞ in a finite field, with that spectrum's dispersion.", "check_against_measurements": {"summary": "Against measurements on dense films and bulk glasses of oxides and oxynitrides, this method's mean error, and its root-mean-square error in a change, were: density 1% low and 5% (45 cases); Young's modulus 18% low and 21% (29 cases); index 1% high and 3% (34 cases); dielectric constant κ 3% low and 37% (76 cases); Tauc gap 13% low and 23% (31 cases, and 1 with no value). Over amorphous materials of all sorts, they were 1% high and 2% for 50 bond lengths, and 1% high and 13% for 53 coordination numbers. No formation energy or thermal conductivity was compared.", "properties": {"density": {"bar": "met", "least_change_taken_as_resolved": "12%"}, "Young's modulus": {"bar": "missed, with an error in a change of 21% (23% among films), against a bar of 11% and 64% for predicting no change", "least_change_taken_as_resolved": "26%"}, "refractive index": {"bar": "missed, with an error in a change of 4.1% among films, against a bar of 3.5% and 19% for predicting no change", "least_change_taken_as_resolved": "7%"}, "dielectric constant κ": {"bar": "missed, with an error in a change of 37% (45% among films), against a bar of 15% and 90% for predicting no change", "least_change_taken_as_resolved": "57%"}, "Tauc gap": {"bar": "missed, with an error in a change of 23%, against a bar of 9% and 39% for predicting no change", "least_change_taken_as_resolved": "26%"}, "mean bond length": {"bar": "missed, with an error in a change of 2.7% among films, against a bar of 2% and 22% for predicting no change", "least_change_taken_as_resolved": "4%"}, "mean coordination number": {"bar": "missed, with an error in a change of 13% (15% among films), against a bar of 10% and 69% for predicting no change", "least_change_taken_as_resolved": "17%"}}}, "atoms_in_the_cell": {"Al": 30, "O": 63, "Zr": 9}, "density_g_per_cm3": 3.955, "youngs_modulus_gpa": 177.148, "mean_coordination": 5.231, "mean_bond_length_angstrom": 1.919, "formation_energy_ev_per_atom": -3.322, "static_dielectric_constant": 11.852, "refractive_index": 1.841, "tauc_gap_ev": 5.5, "bulk_modulus_gpa": 136.204, "shear_modulus_gpa": 69.024, "electronic_dielectric_constant": 3.315, "hse06_gap_between_levels_at_gamma_ev": 5.556, "failures": [], "structure_from_the_learned_potential": {"cubic_cell_side_angstrom": 10.367, "positions_angstrom": {"Al": [[2.723, 5.291, 7.956], [4.251, 2.71, 9.658], [8.538, 5.658, 0.279], [9.75, 8.925, 7.84], [6.23, 8.174, 0.424], [0.536, 4.124, 6.966], [4.333, 2.415, 3.346], [7.599, 0.771, 6.743], [1.376, 4.422, 10.219], [4.067, 5.605, 0.122], [2.593, 8.942, 7.332], [9.887, 7.628, 2.089], [3.569, 4.322, 5.111], [1.214, 2.258, 2.21], [4.638, 7.155, 8.322], [7.321, 8.036, 6.506], [9.1, 5.926, 7.91], [7.922, 0.242, 9.411], [7.06, 2.697, 1.176], [7.382, 2.068, 3.869], [0.148, 1.66, 5.136], [2.347, 7.998, 1.539], [0.659, 7.044, 9.418], [2.185, 1.894, 7.627], [6.464, 6.121, 2.407], [5.162, 2.126, 6.621], [6.189, 10.038, 4.249], [5.103, 10.234, 8.844], [3.917, 5.692, 2.809], [8.823, 0.638, 1.934]], "O": [[3.166, 6.942, 7.195], [2.859, 9.048, 2.885], [6.379, 3.439, 7.006], [9.189, 9.224, 2.263], [3.225, 3.885, 0.144], [0.856, 0.192, 4.39], [4.944, 7.237, 10.073], [6.501, 1.271, 5.319], [9.373, 7.49, 8.76], [5.128, 5.182, 5.466], [5.972, 2.976, 10.02], [4.065, 8.969, 8.298], [8.075, 3.977, 0.524], [7.735, 1.059, 0.596], [6.027, 2.611, 2.692], [2.976, 6.406, 1.535], [5.213, 5.235, 1.524], [1.539, 3.836, 8.49], [10.364, 5.12, 4.718], [2.878, 1.638, 2.428], [10.17, 5.45, 9.819], [0.222, 7.712, 3.711], [9.079, 0.763, 5.648], [4.821, 9.245, 5.115], [7.666, 0.358, 3.357], [9.465, 5.956, 1.883], [3.623, 4.04, 3.354], [1.738, 1.239, 9.188], [5.825, 0.721, 7.522], [7.364, 6.968, 1.074], [0.766, 3.751, 1.412], [4.735, 0.596, 3.498], [0.244, 0.924, 1.439], [9.559, 10.004, 9.324], [8.095, 1.601, 8.27], [7.507, 5.308, 3.557], [4.443, 0.937, 10.143], [0.486, 5.997, 7.247], [6.558, 9.44, 9.574], [2.585, 0.323, 6.699], [5.65, 9.158, 1.753], [7.395, 8.757, 4.886], [0.698, 7.906, 0.764], [8.134, 6.458, 6.422], [2.763, 9.313, 0.428], [8.234, 3.306, 4.811], [8.012, 9.441, 7.367], [3.873, 2.488, 7.903], [2.17, 6.087, 9.547], [5.758, 7.422, 6.956], [2.316, 4.594, 6.299], [5.205, 6.872, 3.435], [4.399, 5.316, 8.653], [2.461, 8.454, 5.543], [4.089, 2.519, 5.21], [9.101, 4.164, 7.372], [1.198, 8.691, 8.45], [8.525, 2.443, 2.473], [2.881, 6.161, 4.357], [10.124, 8.426, 6.13], [0.443, 2.68, 3.744], [0.857, 2.407, 6.52], [7.674, 5.583, 8.998]], "Zr": [[4.387, 7.294, 5.307], [4.11, 10.329, 1.583], [0.993, 10.217, 10.2], [2.914, 10.211, 4.602], [1.053, 6.698, 5.337], [7.484, 3.569, 8.732], [7.183, 4.83, 5.592], [9.408, 9.363, 4.448], [9.492, 4.271, 3.104]]}}, "structure_relaxed_by_dft": {"cubic_cell_side_angstrom": 10.347, "positions_angstrom": {"Al": [[2.691, 5.272, 7.923], [4.235, 2.683, 9.64], [8.532, 5.621, 0.286], [9.728, 8.922, 7.84], [6.231, 8.147, 0.423], [0.49, 4.168, 6.779], [4.331, 2.418, 3.323], [7.588, 0.781, 6.724], [1.361, 4.386, 10.162], [4.054, 5.589, 0.109], [2.567, 8.981, 7.311], [9.847, 7.576, 2.084], [3.588, 4.316, 5.096], [1.22, 2.247, 2.178], [4.604, 7.141, 8.297], [7.299, 8.033, 6.505], [9.084, 5.927, 7.919], [7.898, 0.251, 9.393], [7.043, 2.685, 1.172], [7.374, 2.07, 3.866], [0.143, 1.63, 5.11], [2.327, 7.977, 1.552], [0.662, 7.022, 9.392], [2.132, 1.988, 7.635], [6.472, 6.101, 2.425], [5.145, 2.121, 6.614], [6.183, 10.019, 4.231], [5.083, 10.205, 8.822], [3.919, 5.69, 2.8], [8.816, 0.632, 1.933]], "O": [[3.13, 6.927, 7.153], [2.849, 9.033, 2.89], [6.358, 3.426, 6.99], [9.18, 9.186, 2.269], [3.207, 3.866, 0.121], [0.839, 0.165, 4.356], [4.936, 7.228, 10.048], [6.489, 1.27, 5.306], [9.355, 7.489, 8.764], [5.139, 5.177, 5.442], [5.945, 2.953, 10.01], [4.039, 8.953, 8.267], [8.061, 3.938, 0.481], [7.713, 1.052, 0.604], [6.026, 2.624, 2.693], [2.977, 6.394, 1.521], [5.219, 5.236, 1.518], [1.511, 3.808, 8.412], [0.026, 5.007, 4.906], [2.879, 1.625, 2.42], [10.138, 5.427, 9.777], [0.183, 7.611, 3.727], [9.061, 0.746, 5.635], [4.802, 9.25, 5.107], [7.667, 0.363, 3.352], [9.464, 5.889, 1.892], [3.619, 4.039, 3.337], [1.726, 1.254, 9.18], [5.816, 0.723, 7.516], [7.378, 6.947, 1.087], [0.764, 3.725, 1.375], [4.739, 0.601, 3.479], [0.246, 0.907, 1.448], [9.533, 9.991, 9.324], [8.093, 1.608, 8.249], [7.53, 5.314, 3.584], [4.414, 0.915, 10.119], [0.51, 6.015, 7.28], [6.541, 9.418, 9.555], [2.55, 0.372, 6.683], [5.663, 9.129, 1.763], [7.376, 8.742, 4.884], [0.686, 7.871, 0.769], [8.133, 6.479, 6.428], [2.761, 9.273, 0.428], [8.237, 3.286, 4.82], [7.997, 9.432, 7.36], [3.86, 2.486, 7.888], [2.163, 6.054, 9.527], [5.738, 7.418, 6.943], [2.328, 4.6, 6.262], [5.21, 6.869, 3.431], [4.378, 5.315, 8.619], [2.451, 8.476, 5.534], [4.085, 2.509, 5.191], [9.045, 4.192, 7.32], [1.195, 8.692, 8.447], [8.526, 2.462, 2.473], [2.875, 6.174, 4.329], [10.135, 8.423, 6.141], [0.476, 2.662, 3.728], [0.834, 2.421, 6.466], [7.65, 5.581, 8.988]], "Zr": [[4.379, 7.293, 5.291], [4.113, 10.292, 1.584], [0.997, 10.192, 10.18], [2.92, 10.236, 4.597], [1.086, 6.724, 5.387], [7.469, 3.564, 8.725], [7.201, 4.824, 5.624], [9.398, 9.324, 4.435], [9.508, 4.251, 3.175]]}}, "run_times": ["melt and quench on the learned potential PET-MAD-S 1.6, 3 runs (99 atoms): 5,628 to 5,799 s each on 4 vCPUs (Intel Xeon).", "r²SCAN+rVV10 relaxation in VASP, 6 runs (99 to 102 atoms): 320 to 523 s each on 16 vCPUs (AMD EPYC).", "r²SCAN response to a field in VASP, 4 runs (99 to 102 atoms): 550 to 1,236 s each on 16 vCPUs (AMD EPYC, Intel Xeon).", "r²SCAN+rVV10 force constants in VASP, 4 runs (99 to 102 atoms): 390 to 1,020 s each on 16 vCPUs (AMD EPYC, Intel Xeon).", "r²SCAN+rVV10 elastic constants in VASP, 6 runs (99 to 102 atoms): 519 to 881 s each on 16 vCPUs (AMD EPYC, Intel Xeon).", "HSE06 levels in VASP, 4 runs (99 to 102 atoms): 122 to 187 s each on 16 vCPUs (AMD EPYC).", "r²SCAN optical spectrum in VASP, 4 runs (99 to 102 atoms): 349 to 625 s each on 16 vCPUs (AMD EPYC).", "melt and quench on the learned potential PET-MAD-S 1.6 (with VASP's single points, to correct its pressure), 3 runs (102 atoms): 7,954 to 7,985 s each on 4 vCPUs (AMD EPYC)."]}